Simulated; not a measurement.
{"property": "XPS core-level shifts at a defect", "host": "bixbyite Sc₂O₃", "formula": "Sc2O3", "space_group": "Ia-3", "defect": "Al on a site of Sc next to Zr on a site of Sc", "symbol": "Al_Sc–Zr_Sc(+1)", "charge": 1, "series": ["Core-level shifts of Al in bixbyite Sc₂O₃", "Core-level shifts of Zr in bixbyite Sc₂O₃", "Core-level shifts of the host's atoms around a guest on a site of Sc next to Zr on a site of Sc in bixbyite Sc₂O₃"], "method": "Every value is calculated by DFT, and not measured, in the plane-wave PAW program VASP 6.6.1. The cell has 160 sites, on a lattice from r²SCAN in our DFT code, with one mean-value k-point, a cutoff of 410 eV and the PAW files Al_GW, O, Sc_sv and Zr_sv. The start is the lowest state of this charge in an earlier search of many sites, shapes and spins, in r²SCAN and HSE06. Its relaxation is in the meta-GGA r²SCAN, as a closed shell. That state's bonds, charges and core levels are used to choose at most three atoms, within 5.5 Å of the defect. On that structure, r²SCAN, the screened hybrid HSE06 and the GGA PBEsol give each one's binding energy as the difference of two total energies (ΔSCF), without and with a whole core hole. Its electron leaves the cell, the valence electrons relax, and the atoms and the other core electrons are held. The hole has no spin, and there is no spin–orbit coupling. Such an energy holds a constant of the PAW file, so only its shift is given, from a reference in the same supercell. Our own code aligns each cell with the perfect one by its far atoms' core levels, and takes out the potential of a charged defect's images, as Kumagai and Oba's point charges (Phys. Rev. B 89, 195205) in the crystal's calculated static permittivity. Bader charges are from critic2, with the smooth valence density summed in the whole density's basins, so they can differ from all-electron ones. The warm-ups start from neutral atoms' density, which in a charged cell draws a harmless warning from VASP's mixer (BRMIX).", "definitions": "A positive shift is to a higher binding energy. It's that between two peaks of one sample, with one Fermi level, in the limit of few defects. A defect that moves the Fermi level also moves all the peaks together, which isn't counted. A charged defect's own potential is counted, with no screening by free carriers or by a nearby defect of the other sign. The initial-state part is from the Kohn–Sham core level in the ground state, and the screening part is the rest, which is negative where the electrons screen the hole better than at the reference. The final state is the one that an SCF with a closed shell reached, and there are no satellites, widths or intensities. Few atoms lie beside a dilute defect, so a shift doesn't show that its peak could be seen. A small v is a vacancy.", "lab_check": "This method missed its lab check, whose mark was a mean miss of 25%. On 36 shifts of a host's atom with one or two known bonds changed, r²SCAN's mean miss was 0.63 eV, or 56% of the measured shifts' mean size (59% in HSE06 and 52% in PBEsol). Of the 34 that were measured at 0.3 eV or more, it gave 33 the right sign and 1 almost no shift, but it gave the smaller shift of Si–H in silicon the wrong sign. All are lines of O, C, Si, Ge or As, so no metal's line was checked, and none was measured at a lone defect in a bulk crystal. They are of the same bond at a surface, at an interface or in a film, where its strain, screening and charge differ. Our shift was too large in 13 of the 14 where our defect was charged (mostly O–H), and too small in 15 of the 22 where it was neutral. On 6 shifts between two forms of a guest, mostly in heavily doped or implanted samples, r²SCAN's mean miss was 2.55 eV (89%), with every sign right. Most of that miss is from two shifts in SiO₂ between forms of opposite charge, which it made about 2.5 times too large.", "known_error": "In our tests in r²SCAN, a cell about twice as large moved 35 shifts at 16 charged defects by a mean 0.02 eV (1.5% of their mean size) and at most 0.08, and 12 shifts at 6 neutral ones by a mean 0.04 eV (6%) and at most 0.15, at a deep defect in silicon. A cutoff of 600 eV with harder PAW files for the light elements moved 20 shifts by a mean 0.01 eV (0.7%). Like atoms' core levels in the perfect cells differ by up to 0.04 eV, and mostly by under 0.01, so a shift of under 0.1 eV means little. Searching 61 defects again, with three times the random moves, found a lower state at 7 of their 183 stable charges (4%).", "notes": ["In our tests on a few gas molecules, the frozen core of this PAW file for Al put two Al 2p shifts a mean 0.15 eV (12%) off all-electron ΔSCF's in PySCF."], "lines": [{"line": "Al 2p", "atom": "Al1", "which": "the defect's own Al", "neighbours_in_r²SCAN": "6 O at 1.94 to 2.01 Å", "Bader_charge_in_r²SCAN_e": 2.52, "against": "the line of Al_Sc(0) in the same crystal", "shift_eV": {"r²SCAN": 0.24, "HSE06": 0.25, "PBEsol": 0.23}, "agreement_between_methods": "The three methods agree on the sign. They span 0.02 eV, or 8% of their mean size.", "parts_in_r²SCAN_eV": {"initial_state": 0.24, "screening": 0.0}, "alignment_and_images_included_in_r²SCAN_eV": 0.26, "reference_sites_in_r²SCAN": [{"neighbours": "6 O at 1.97 Å", "Bader_charge_e": 2.52}]}, {"line": "Zr 3d", "atom": "Zr2", "which": "the defect's own Zr", "neighbours_in_r²SCAN": "6 O at 2.06 to 2.16 Å", "Bader_charge_in_r²SCAN_e": 2.61, "against": "the line of Zr_Sc(+1) in the same crystal", "shift_eV": {"r²SCAN": -0.02, "HSE06": -0.02, "PBEsol": -0.01}, "agreement_between_methods": "The three methods agree that it's within 0.1 eV of zero. They span 0.01 eV.", "parts_in_r²SCAN_eV": {"initial_state": -0.01, "screening": -0.01}, "alignment_and_images_included_in_r²SCAN_eV": -0.03, "reference_sites_in_r²SCAN": [{"neighbours": "6 O at 2.07 to 2.15 Å", "Bader_charge_e": 2.61}]}, {"line": "O 1s", "atom": "O8", "which": "the O whose bonds the defect changes most, or one of several such, which is on or near a site of its own, 2.0 Å from the nearest part of the defect", "neighbours_in_r²SCAN": "1 Al at 2.01 Å, 1 Zr at 2.08 Å and 2 Sc at 2.20 Å", "Bader_charge_in_r²SCAN_e": -1.44, "against": "the line of O in the perfect crystal", "shift_eV": {"r²SCAN": 0.55, "HSE06": 0.56, "PBEsol": 0.53}, "agreement_between_methods": "The three methods agree on the sign. They span 0.03 eV, or 5% of their mean size.", "parts_in_r²SCAN_eV": {"initial_state": 0.45, "screening": 0.1}, "alignment_and_images_included_in_r²SCAN_eV": 0.25, "reference_sites_in_r²SCAN": [{"neighbours": "4 Sc at 2.08 to 2.16 Å", "Bader_charge_e": -1.38}]}], "structure_in_r²SCAN": {"shape": "One Al lies on a 6-fold site of Sc, with 6 O at 1.94 to 2.01 Å. One Zr lies on a 6-fold site of Sc, with 6 O at 2.06 to 2.16 Å. Those two atoms are 3.74 Å apart. The site of Sc that holds Al is of kind 1 of 2, which has 6 O at 2.12 Å in the perfect crystal. The site of Sc that holds Zr is of kind 2 of 2, which has 6 O at 2.08 to 2.16 Å in the perfect crystal.", "largest_force_eV_per_Å": 0.02, "triplet_above_the_closed_shell_at_this_structure_and_k_point_eV": 4.61, "nearest_and_most_shifted_atoms": {"columns": "atom, x, y and z (Å from the defect's middle), Bader charge (e), and initial-state shift (eV; Al 2p, O 1s, Sc 2p and Zr 3d) from its own site in the perfect crystal, or for one of the defect's own atoms from its reference", "rows": ["Al1 0.001 1.227 -1.408 +2.52 +0.24", "Zr2 -0.001 -1.227 1.408 +2.61 -0.01", "O3 0.814 2.505 -2.625 -1.46 +0.05", "O4 -1.245 0.391 -2.667 -1.46 +0.05", "O5 1.286 -0.026 -2.209 -1.46 +0.05", "O6 -1.301 2.438 -0.565 -1.45 +0.09", "O7 1.231 2.027 -0.094 -1.46 +0.07", "O8 -0.813 -0.096 -0.138 -1.44 +0.45", "O9 0.909 -2.314 -0.093 -1.38 +0.55", "O10 1.264 0.255 2.131 -1.37 +0.59", "O11 -1.273 -2.732 2.106 -1.38 +0.56", "O12 -1.405 -0.078 2.545 -1.38 +0.52", "O13 1.382 -2.402 2.572 -1.38 +0.47", "Sc14 2.060 1.192 -3.815 +2.07 +0.17", "Sc15 2.417 3.278 -1.409 +2.07 +0.19", "Sc16 -0.027 -1.210 -3.453 +2.07 +0.20", "Sc17 -0.016 1.244 3.553 +2.08 +0.34", "Sc18 -0.002 -3.737 3.557 +2.08 +0.31"]}, "references": {"Al_Sc(0)": "One Al lies on a 6-fold site of Sc, with 6 O at 1.97 Å. The site of Sc that holds Al is of kind 1 of 2, which has 6 O at 2.12 Å in the perfect crystal.", "Zr_Sc(+1)": "One Zr lies on a 6-fold site of Sc, with 6 O at 2.07 to 2.15 Å. The site of Sc that holds Zr is of kind 2 of 2, which has 6 O at 2.08 to 2.16 Å in the perfect crystal."}, "primitive_cell_Å": ["4.9169 4.9169 4.9169", "4.9169 -4.9169 -4.9169", "-4.9169 4.9169 -4.9169"], "supercell_matrix": [[1, 2, 1], [-2, -1, -1], [-1, 0, 1]], "nearest_image_Å": 13.9}, "run_times": ["r²SCAN relaxation in VASP, with core levels and a triplet's single point, 3 runs (160 atoms): 628 to 923 s each on 16 vCPUs (AMD EPYC, Intel Xeon).", "r²SCAN relaxation of the perfect cell in VASP, with core levels (160 atoms): 527 s on 16 vCPUs (AMD EPYC).", "r²SCAN single point in VASP, and its Bader charges in critic2, 4 runs (160 atoms): 238 to 498 s each on 16 vCPUs (AMD EPYC, Intel Xeon).", "r²SCAN single points without a core hole and with each, in VASP, from a semilocal warm-up, 4 runs (160 atoms): 513 to 1,882 s each on 16 vCPUs (AMD EPYC, Intel Xeon).", "HSE06 single point without a core hole, in VASP, from a semilocal warm-up, 4 runs (160 atoms): 1,832 to 2,988 s each on 16 vCPUs (AMD EPYC, Intel Xeon).", "HSE06 single point with a core hole, in VASP, from a semilocal warm-up, 6 runs (160 atoms): 1,518 to 2,514 s each on 16 vCPUs (AMD EPYC).", "PBEsol single points without a core hole and with each, in VASP, from a semilocal warm-up, 4 runs (160 atoms): 377 to 610 s each on 16 vCPUs (AMD EPYC, Intel Xeon).", "PBEsol single point without a core hole, in VASP, from a semilocal warm-up (160 atoms): 157 s on 16 vCPUs (AMD EPYC)."]}